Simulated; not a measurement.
{"formula": "C12H10BiBr3N2", "space_group": "P-1", "property": "Bader charges", "method": {"name": "r²SCAN+rVV10, with Bader's analysis of the density", "program": "our DFT code", "known_error": "In our tests on over 100 crystals, our DFT code's and VASP's mean charges of an element differed by 0.01 e in the median, and by about 0.3 e at most, in perchlorates, where our DFT code's match a calculation with all the electrons."}, "notes": ["Sites are numbered by element in the order of the structure's list, and are given only where an element's atoms differ by 0.05 e or more.", "A Bader charge is not an oxidation state: in a salt it's usually smaller, and in an alloy it also counts how the atoms share the space.", "Our own script averages the atoms' charges, and gives any maximum of the density on a bond between two like atoms of a non-metal or metalloid to those atoms.", "The values leave out spin–orbit coupling."], "caution": "The crystal's structure or ground state is in some doubt; see the notes after the results.", "structure": {"cell": {"a": 9.042, "b": 9.17, "c": 10.034, "alpha": 77.6, "beta": 65.06, "gamma": 75.39}, "sites": [["N", "2i", 0.0991, 0.1455, 0.2057], ["N", "2i", 0.2596, 0.227, 0.7429], ["H", "2i", 0.0568, 0.6744, 0.8584], ["H", "2i", 0.0992, 0.5201, 0.1286], ["H", "2i", 0.1686, 0.3913, 0.606], ["H", "2i", 0.2646, 0.98, 0.2729], ["H", "2i", 0.3203, 0.5834, 0.6027], ["H", "2i", 0.3292, 0.5835, 0.1434], ["H", "2i", 0.3654, 0.0767, 0.8777], ["H", "2i", 0.4314, 0.1573, 0.2685], ["H", "2i", 0.472, 0.7476, 0.1162], ["H", "2i", 0.509, 0.338, 0.3131], ["C", "2i", 0.0531, 0.2938, 0.1674], ["C", "2i", 0.14, 0.4011, 0.1606], ["C", "2i", 0.2336, 0.1005, 0.2395], ["C", "2i", 0.2493, 0.3655, 0.6664], ["C", "2i", 0.2793, 0.3564, 0.1979], ["C", "2i", 0.3258, 0.2009, 0.2374], ["C", "2i", 0.3346, 0.4719, 0.6647], ["C", "2i", 0.3599, 0.1901, 0.8175], ["C", "2i", 0.3654, 0.4715, 0.1953], ["C", "2i", 0.4376, 0.4362, 0.744], ["C", "2i", 0.4503, 0.2893, 0.8205], ["C", "2i", 0.4775, 0.4488, 0.2564], ["Bi", "2i", 0.0812, 0.0422, 0.7582], ["Br", "2i", 0.0534, 0.7502, 0.4162], ["Br", "2i", 0.2061, 0.8257, 0.978], ["Br", "2i", 0.3334, 0.8928, 0.5422]], "relaxed_in": "r²SCAN+rVV10", "starting_structure": "a measured one from the Crystallography Open Database"}, "values": {"mean_charges_e": {"N": -1.36, "H": 0.09, "C": 0.16, "Bi": 1.6, "Br": -0.58}, "charges_of_unlike_sites_e": {"C1": 0.52, "C2": -0.02, "C3": 0.52, "C4": 0.51, "C5": 0.01, "C6": -0.01, "C7": -0.03, "C8": 0.51, "C9": -0.03, "C10": 0.0, "C11": -0.01, "C12": -0.03, "Br1": -0.55, "Br2": -0.63, "Br3": -0.56}, "mean_basin_volumes_Å3": {"N": 14.5, "H": 6.2, "C": 10.8, "Bi": 21.7, "Br": 39.0}}, "ground_state": {"method": "r²SCAN+rVV10", "program": "our DFT code", "energy_above_hull_meV_per_atom": 207, "magnetic_order": "none"}, "notes_on_the_results": {"notes": ["The remaining notes are on the crystal's structure and ground state.", "Spin–orbit coupling narrows the gap in r²SCAN+rVV10 little, if at all. In our tests on such compounds of Pb, Bi or Po, that gap was typically 20 to 30% narrower than HSE06's, which may itself be too wide."]}, "run_times": {"this_property": ["Our DFT code, r²SCAN+rVV10 single point with Bader charges (56 atoms, 60 k-points): 38 s on 16 vCPUs (AMD EPYC)."]}}